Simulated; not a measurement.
{"material": "amorphous Si₀.₅Zn₀.₅O₀.₉₁N₀.₃₉ on Si", "family": "amorphous insulators on silicon, germanium and other cubic channels", "design": {"channel": "Si", "host": "Zn", "guest": "Si", "share": 0.5, "nitrogen": 0.3}, "what": "one periodic stack of amorphous Si₀.₅Zn₀.₅O₀.₉₁N₀.₃₉ and Si(001), with two interfaces", "formula": "Zn33N30O70Si121", "method": "A stack is periodic, with two abrupt interfaces on Si(001), and has no native oxide, interlayer, hydrogen or fixed charge. The insulator has just enough extra anions to take the electrons of the faces' cut bonds. The insulator was melted and quenched between the faces by the learned potential PET-MAD, with every mass set to 25 u, under restraints that keep the channel whole, its back bonds free of anions, the anions apart and the film unpolarised. Then r²SCAN relaxed it for up to about eight steps at one k-point, with the channel's inner planes held, and lined up the two sides by the potentials at their atoms. The insulator's edges are medians over 6 cells of the glass alone, which PET-MAD quenched and r²SCAN relaxed. They are from PBE0 with 1/ε∞ of exact exchange, in one snapshot of PET-MAD's zero-point and 300 K vibrations. The channel's edges are HSE06's at r²SCAN's lattice, with the valence edge raised as spin–orbit coupling raises r²SCAN's. The code is our DFT code, but for the channel's lattice and spin–orbit shift and the glass's ε∞, which are VASP's.", "check_against_measurements": {"summary": "This method failed its check, against internal photoemission from one group on 12 channels and photoemission from seven groups on silicon. Between channels, a change in the insulator's conduction edge over the channel's valence edge was 0.68 eV off (root mean square), where 0.5 was allowed and predicting no change gives 0.70. A change of insulator was 0.69 eV off for electrons, against 0.64, and 0.87 for holes, against 0.92. Without silica, both were about twice as far off as predicting no change. Against internal photoemission, the conduction edges of insulators other than silica lay 0.5 eV too low on silicon, on average, and 0.5 eV too high on germanium. Barriers for holes were 0.7 eV too high on average, and Al₂O₃'s and HfO₂'s on silicon 0.9 to 2.3 eV too high. Nine of the alloy channels weren't compared, SiGe among them. The channel's gap, which the barrier for electrons subtracts, is unchecked, as are the density, the permittivity and the bonds.", "properties": {}}, "caveats": ["The potential feels no long-range field, and it sets where the ions near the interface end up, and so the interface's dipole. Melting eight pairs again in r²SCAN moved their mean barriers by up to 0.7 eV, and the standard errors leave that out.", "A stack has a gap if r²SCAN gives it over 0.3 eV at its one k-point. The others are averaged in, and the mean is unsound if they are the majority.", "By our own rule, a cell is partly crystallised if its cations' strongest Bragg peak is over half a perfect crystal's. Glassy ones have 0.15 to 0.4 of it, and some lie between.", "The hybrid's gaps of these glasses can miss those of real films by about 2 eV either way. Silica's is 9.9 eV against a measured 8.9 (Afanas'ev and Stesmans, 2000)."], "against_photoemission": "This very pair wasn't compared. In the check's Si₀.₅₇Hf₀.₄₃O₁.₂₆N₀.₄₉ on Si, the insulator's conduction edge over the channel's valence edge is 0.38 eV above one group's measured value, and the barrier for holes is 0.60 eV above one group's measured value. Nitrogen moves the valence edge, and this design may miss by another amount.", "this_stack": {"electron_barrier_ev": null, "hole_barrier_ev": null, "r2scan_gap_at_one_k_point_ev": 0.056}, "mean_of_all_stacks": {"electron_barrier_ev": null, "hole_barrier_ev": null, "percent_with_a_gap": 40.0}, "partly_crystallised": false, "strongest_bragg_peak_of_the_cations": 0.146, "mean_atom_of_the_channel_faces": {"bonds_to_insulator_anions": 2.0, "bonds_to_insulator_cations": 0.188, "bonds_along_the_face": 0.0, "share_with_under_four_bonds": 0.0}, "largest_force_left_ev_angstrom": 0.059, "quench_ps": 14.4, "structure_from_learned_potential": {"lattice_angstrom": [[10.88, 0.0, 0.0], [0.0, 10.88, 0.0], [0.0, 0.0, 32.893]], "sites_fractional": [["Si", 0.0211, 0.0344, 0.4093], ["Si", 0.244, 0.242, 0.4079], ["Si", 0.0402, 0.5327, 0.4193], ["Si", 0.2465, 0.7492, 0.422], ["Si", 0.5186, 0.0077, 0.4181], ["Si", 0.7223, 0.2249, 0.4192], ["Si", 0.5418, 0.5322, 0.417], ["Si", 0.7415, 0.7371, 0.4087], ["Si", 0.1331, 0.3897, 0.3721], ["Si", 0.3811, 0.1173, 0.3726], ["Si", 0.1316, 0.878, 0.3749], ["Si", 0.3838, 0.6332, 0.3775], ["Si", 0.6301, 0.3765, 0.3749], ["Si", 0.868, 0.1332, 0.3729], ["Si", 0.6228, 0.8745, 0.3711], ["Si", 0.8833, 0.6176, 0.3734], ["Si", 0.0016, 0.2575, 0.3325], ["Si", 0.2525, 0.9989, 0.331], ["Si", 0.0026, 0.7518, 0.3327], ["Si", 0.2594, 0.5101, 0.3318], ["Si", 0.5022, 0.2523, 0.3323], ["Si", 0.7505, 0.0011, 0.3311], ["Si", 0.498, 0.7517, 0.331], ["Si", 0.7548, 0.4966, 0.3317], ["Si", 0.125, 0.125, 0.2894], ["Si", 0.375, 0.375, 0.2894], ["Si", 0.125, 0.625, 0.2894], ["Si", 0.375, 0.875, 0.2894], ["Si", 0.625, 0.125, 0.2894], ["Si", 0.875, 0.375, 0.2894], ["Si", 0.625, 0.625, 0.2894], ["Si", 0.875, 0.875, 0.2894], ["Si", 0.0, 0.0, 0.2481], ["Si", 0.25, 0.25, 0.2481], ["Si", 0.0, 0.5, 0.2481], ["Si", 0.25, 0.75, 0.2481], ["Si", 0.5, 0.0, 0.2481], ["Si", 0.75, 0.25, 0.2481], ["Si", 0.5, 0.5, 0.2481], ["Si", 0.75, 0.75, 0.2481], ["Si", 0.125, 0.375, 0.2067], ["Si", 0.375, 0.125, 0.2067], ["Si", 0.125, 0.875, 0.2067], ["Si", 0.375, 0.625, 0.2067], ["Si", 0.625, 0.375, 0.2067], ["Si", 0.875, 0.125, 0.2067], ["Si", 0.625, 0.875, 0.2067], ["Si", 0.875, 0.625, 0.2067], ["Si", 0.0, 0.25, 0.1654], ["Si", 0.25, 0.0, 0.1654], ["Si", 0.0, 0.75, 0.1654], ["Si", 0.25, 0.5, 0.1654], ["Si", 0.5, 0.25, 0.1654], ["Si", 0.75, 0.0, 0.1654], ["Si", 0.5, 0.75, 0.1654], ["Si", 0.75, 0.5, 0.1654], ["Si", 0.125, 0.125, 0.124], ["Si", 0.375, 0.375, 0.124], ["Si", 0.125, 0.625, 0.124], ["Si", 0.375, 0.875, 0.124], ["Si", 0.625, 0.125, 0.124], ["Si", 0.875, 0.375, 0.124], ["Si", 0.625, 0.625, 0.124], ["Si", 0.875, 0.875, 0.124], ["Si", 0.9966, 0.0051, 0.0844], ["Si", 0.255, 0.243, 0.081], ["Si", 0.0033, 0.4961, 0.0815], ["Si", 0.2527, 0.7458, 0.082], ["Si", 0.4989, 0.996, 0.0806], ["Si", 0.7498, 0.249, 0.0825], ["Si", 0.5074, 0.4924, 0.084], ["Si", 0.7498, 0.7492, 0.0813], ["Si", 0.1314, 0.3716, 0.0403], ["Si", 0.3677, 0.107, 0.0362], ["Si", 0.1219, 0.8805, 0.0456], ["Si", 0.3797, 0.6083, 0.0436], ["Si", 0.6309, 0.3713, 0.0391], ["Si", 0.8758, 0.1298, 0.0413], ["Si", 0.6273, 0.8768, 0.0383], ["Si", 0.8741, 0.6163, 0.0404], ["Si", 0.013, 0.2421, 0.9991], ["Si", 0.1924, 0.0143, 0.9935], ["Si", 0.9806, 0.7728, 0.0073], ["Si", 0.2869, 0.4575, 0.9991], ["Si", 0.4933, 0.2496, 0.001], ["Si", 0.7815, 0.9837, 0.9979], ["Si", 0.5171, 0.7184, 0.0034], ["Si", 0.7324, 0.5159, 0.9947], ["Zn", 0.3555, 0.5737, 0.5468], ["O", 0.982, 0.5433, 0.7795], ["O", 0.2866, 0.8217, 0.662], ["O", 0.1796, 0.6681, 0.9032], ["Si", 0.6238, 0.0877, 0.9283], ["N", 0.1208, 0.1556, 0.4248], ["O", 0.1274, 0.2622, 0.6697], ["O", 0.7188, 0.0647, 0.5373], ["Si", 0.1194, 0.1032, 0.4728], ["Zn", 0.9257, 0.8626, 0.6402], ["O", 0.731, 0.8063, 0.506], ["O", 0.4357, 0.6492, 0.69], ["Zn", 0.7493, 0.5863, 0.7965], ["Si", 0.6526, 0.0647, 0.8316], ["Zn", 0.9005, 0.8467, 0.4801], ["Zn", 0.6708, 0.238, 0.5145], ["Zn", 0.4723, 0.2601, 0.6885], ["O", 0.816, 0.7316, 0.698], ["N", 0.0389, 0.7514, 0.7308], ["Zn", 0.1505, 0.7381, 0.505], ["O", 0.9903, 0.5315, 0.9258], ["Si", 0.0138, 0.8892, 0.5636], ["O", 0.488, 0.2784, 0.5113], ["O", 0.4865, 0.4475, 0.7362], ["N", 0.2807, 0.7974, 0.4713], ["O", 0.3862, 0.3828, 0.8998], ["O", 0.2936, 0.6458, 0.8392], ["O", 0.5411, 0.068, 0.7982], ["N", 0.3703, 0.3318, 0.9802], ["Si", 0.3821, 0.7148, 0.6494], ["N", 0.5481, 0.224, 0.9466], ["O", 0.2719, 0.1613, 0.5583], ["Zn", 0.0971, 0.6236, 0.5993], ["Zn", 0.6189, 0.3742, 0.9202], ["O", 0.0709, 0.7098, 0.9722], ["N", 0.7167, 0.0587, 0.6234], ["Zn", 0.9317, 0.0805, 0.8326], ["N", 0.1839, 0.894, 0.8545], ["N", 0.755, 0.4778, 0.9421], ["O", 0.1359, 0.3671, 0.7429], ["O", 0.1793, 0.6088, 0.5457], ["O", 0.3195, 0.2876, 0.4487], ["N", 0.4851, 0.9569, 0.4668], ["N", 0.6405, 0.6425, 0.4359], ["Si", 0.6253, 0.3918, 0.7441], ["Si", 0.3477, 0.9295, 0.4899], ["N", 0.0095, 0.4804, 0.4668], ["Zn", 0.6152, 0.0658, 0.7268], ["O", 0.3106, 0.5909, 0.7554], ["O", 0.7129, 0.6565, 0.5868], ["Zn", 0.2385, 0.4934, 0.9014], ["O", 0.9174, 0.904, 0.8375], ["O", 0.7708, 0.1416, 0.8168], ["Si", 0.3911, 0.2705, 0.9318], ["O", 0.6205, 0.8804, 0.5741], ["Si", 0.3689, 0.654, 0.7961], ["Zn", 0.8361, 0.3628, 0.6915], ["Si", 0.0376, 0.9173, 0.7212], ["N", 0.7663, 0.0505, 0.9476], ["O", 0.0517, 0.7275, 0.8187], ["Zn", 0.8093, 0.3241, 0.8216], ["Si", 0.511, 0.8351, 0.9234], ["Si", 0.3833, 0.534, 0.7157], ["O", 0.0062, 0.0042, 0.4616], ["O", 0.7056, 0.4545, 0.71], ["O", 0.5993, 0.274, 0.6445], ["N", 0.892, 0.3552, 0.8768], ["Zn", 0.8624, 0.1368, 0.6366], ["O", 0.6259, 0.6195, 0.9905], ["O", 0.4482, 0.3421, 0.8198], ["Si", 0.7329, 0.9815, 0.5787], ["O", 0.0874, 0.206, 0.5084], ["Zn", 0.14, 0.4796, 0.5031], ["O", 0.278, 0.1442, 0.8061], ["N", 0.4434, 0.7537, 0.9606], ["O", 0.3224, 0.2292, 0.7229], ["Zn", 0.5984, 0.6923, 0.4893], ["Si", 0.1238, 0.1569, 0.5538], ["O", 0.7675, 0.6836, 0.8488], ["Si", 0.3143, 0.7969, 0.8504], ["O", 0.9417, 0.3125, 0.9588], ["N", 0.9669, 0.7799, 0.8999], ["Zn", 0.62, 0.5136, 0.5526], ["O", 0.5222, 0.078, 0.6777], ["N", 0.4799, 0.1159, 0.5935], ["O", 0.5011, 0.5876, 0.8071], ["O", 0.1536, 0.3499, 0.8716], ["O", 0.6221, 0.1146, 0.4266], ["N", 0.8757, 0.8649, 0.985], ["N", 0.0848, 0.1187, 0.9773], ["O", 0.6831, 0.912, 0.8286], ["O", 0.0781, 0.0163, 0.551], ["Zn", 0.5231, 0.8882, 0.7858], ["N", 0.5154, 0.6528, 0.5419], ["Zn", 0.7415, 0.3396, 0.6118], ["Si", 0.2214, 0.3203, 0.7029], ["Si", 0.2755, 0.4692, 0.6292], ["O", 0.378, 0.4194, 0.5979], ["O", 0.2479, 0.0406, 0.4838], ["Si", 0.0249, 0.2781, 0.865], ["N", 0.7633, 0.2664, 0.4662], ["O", 0.2654, 0.0049, 0.6154], ["O", 0.6528, 0.7828, 0.9147], ["O", 0.3076, 0.4346, 0.5107], ["N", 0.8727, 0.9066, 0.5863], ["N", 0.0652, 0.9423, 0.671], ["Si", 0.183, 0.9042, 0.6386], ["Zn", 0.9464, 0.0973, 0.9368], ["O", 0.8359, 0.8341, 0.4292], ["O", 0.2922, 0.6204, 0.6248], ["O", 0.6051, 0.4741, 0.8709], ["N", 0.4118, 0.8508, 0.8844], ["Si", 0.0456, 0.6697, 0.9249], ["O", 0.1117, 0.8321, 0.5992], ["Zn", 0.2343, 0.9638, 0.7988], ["N", 0.8962, 0.3083, 0.6412], ["O", 0.9002, 0.3304, 0.747], ["Si", 0.9876, 0.6949, 0.7766], ["O", 0.5894, 0.2435, 0.7403], ["O", 0.5315, 0.9778, 0.9402], ["Zn", 0.63, 0.9544, 0.5001], ["O", 0.6857, 0.3624, 0.5594], ["O", 0.497, 0.7472, 0.6213], ["Zn", 0.4402, 0.2785, 0.5694], ["O", 0.1093, 0.9987, 0.7558], ["O", 0.2468, 0.5351, 0.9601], ["Zn", 0.2719, 0.7302, 0.9539], ["Si", 0.354, 0.0435, 0.5771], ["Si", 0.5768, 0.1249, 0.6332], ["N", 0.1249, 0.4508, 0.6183], ["Si", 0.8945, 0.4164, 0.9247], ["Si", 0.789, 0.8323, 0.7345], ["Si", 0.9577, 0.6677, 0.6924], ["N", 0.6757, 0.4252, 0.794], ["N", 0.9927, 0.7856, 0.5263], ["Zn", 0.3072, 0.2607, 0.8545], ["N", 0.8284, 0.7494, 0.7788], ["O", 0.6241, 0.1035, 0.8781], ["N", 0.3709, 0.8149, 0.7977], ["O", 0.4876, 0.4632, 0.4582], ["Zn", 0.6954, 0.6143, 0.9005], ["O", 0.0133, 0.1359, 0.8837], ["N", 0.3021, 0.441, 0.682], ["Si", 0.403, 0.3614, 0.4812], ["O", 0.886, 0.946, 0.7281], ["O", 0.0551, 0.2208, 0.5914], ["O", 0.3253, 0.158, 0.9079], ["Si", 0.5849, 0.7367, 0.5811], ["O", 0.0088, 0.2403, 0.8155], ["Si", 0.0518, 0.3209, 0.6293], ["Si", 0.9993, 0.4365, 0.7449], ["Si", 0.043, 0.8236, 0.8577], ["Zn", 0.1325, 0.1912, 0.7759], ["Zn", 0.8299, 0.7362, 0.551], ["Zn", 0.4274, 0.2105, 0.7782], ["Zn", 0.8894, 0.3693, 0.469], ["Si", 0.7958, 0.8135, 0.8273], ["O", 0.3647, 0.9371, 0.5412], ["Zn", 0.2871, 0.9826, 0.9033], ["O", 0.1403, 0.6429, 0.4313], ["O", 0.6539, 0.8938, 0.741], ["O", 0.9852, 0.6869, 0.6454], ["O", 0.9761, 0.5212, 0.7035], ["Si", 0.5466, 0.4522, 0.8259], ["O", 0.2315, 0.9248, 0.956], ["Zn", 0.8205, 0.848, 0.9287]]}, "structure_after_r2scan": {"lattice_angstrom": [[10.88, 0.0, 0.0], [0.0, 10.88, 0.0], [0.0, 0.0, 32.893]], "sites_fractional": [["Si", 0.0192, 0.0353, 0.4084], ["Si", 0.2416, 0.2442, 0.4074], ["Si", 0.0352, 0.5336, 0.4186], ["Si", 0.2422, 0.7493, 0.4212], ["Si", 0.5145, 0.0108, 0.4165], ["Si", 0.7205, 0.2255, 0.4178], ["Si", 0.5371, 0.5316, 0.4161], ["Si", 0.7348, 0.7393, 0.4084], ["Si", 0.1303, 0.3917, 0.372], ["Si", 0.3776, 0.1201, 0.372], ["Si", 0.1289, 0.8785, 0.3746], ["Si", 0.3804, 0.6333, 0.3775], ["Si", 0.6276, 0.377, 0.3746], ["Si", 0.8655, 0.1325, 0.3725], ["Si", 0.618, 0.8765, 0.3703], ["Si", 0.8797, 0.6198, 0.3738], ["Si", 0.0008, 0.2566, 0.3323], ["Si", 0.2511, 0.9986, 0.3307], ["Si", 0.0014, 0.7508, 0.3324], ["Si", 0.2582, 0.5097, 0.3315], ["Si", 0.5015, 0.2522, 0.3318], ["Si", 0.7491, 0.0002, 0.3307], ["Si", 0.4963, 0.7504, 0.3307], ["Si", 0.7539, 0.4969, 0.3316], ["Si", 0.125, 0.125, 0.2894], ["Si", 0.375, 0.375, 0.2894], ["Si", 0.125, 0.625, 0.2894], ["Si", 0.375, 0.875, 0.2894], ["Si", 0.625, 0.125, 0.2894], ["Si", 0.875, 0.375, 0.2894], ["Si", 0.625, 0.625, 0.2894], ["Si", 0.875, 0.875, 0.2894], ["Si", 0.0, 0.0, 0.2481], ["Si", 0.25, 0.25, 0.2481], ["Si", 0.0, 0.5, 0.2481], ["Si", 0.25, 0.75, 0.2481], ["Si", 0.5, 0.0, 0.2481], ["Si", 0.75, 0.25, 0.2481], ["Si", 0.5, 0.5, 0.2481], ["Si", 0.75, 0.75, 0.2481], ["Si", 0.125, 0.375, 0.2067], ["Si", 0.375, 0.125, 0.2067], ["Si", 0.125, 0.875, 0.2067], ["Si", 0.375, 0.625, 0.2067], ["Si", 0.625, 0.375, 0.2067], ["Si", 0.875, 0.125, 0.2067], ["Si", 0.625, 0.875, 0.2067], ["Si", 0.875, 0.625, 0.2067], ["Si", 0.0, 0.25, 0.1654], ["Si", 0.25, 0.0, 0.1654], ["Si", 0.0, 0.75, 0.1654], ["Si", 0.25, 0.5, 0.1654], ["Si", 0.5, 0.25, 0.1654], ["Si", 0.75, 0.0, 0.1654], ["Si", 0.5, 0.75, 0.1654], ["Si", 0.75, 0.5, 0.1654], ["Si", 0.125, 0.125, 0.124], ["Si", 0.375, 0.375, 0.124], ["Si", 0.125, 0.625, 0.124], ["Si", 0.375, 0.875, 0.124], ["Si", 0.625, 0.125, 0.124], ["Si", 0.875, 0.375, 0.124], ["Si", 0.625, 0.625, 0.124], ["Si", 0.875, 0.875, 0.124], ["Si", 0.9951, 0.0068, 0.0842], ["Si", 0.2537, 0.2451, 0.081], ["Si", 0.0009, 0.4986, 0.0816], ["Si", 0.2507, 0.7476, 0.0821], ["Si", 0.4968, 0.9975, 0.0804], ["Si", 0.7481, 0.2509, 0.0824], ["Si", 0.5043, 0.4952, 0.0838], ["Si", 0.7476, 0.751, 0.0812], ["Si", 0.1291, 0.3742, 0.0406], ["Si", 0.3644, 0.1088, 0.0355], ["Si", 0.121, 0.8823, 0.0451], ["Si", 0.3761, 0.6111, 0.043], ["Si", 0.6274, 0.3735, 0.039], ["Si", 0.8731, 0.1324, 0.0409], ["Si", 0.623, 0.8771, 0.0376], ["Si", 0.873, 0.6203, 0.0398], ["Si", 0.0119, 0.2446, 0.9996], ["Si", 0.1913, 0.0166, 0.9935], ["Si", 0.978, 0.7781, 0.0066], ["Si", 0.2804, 0.4623, 0.9992], ["Si", 0.4869, 0.2542, 0.0012], ["Si", 0.7762, 0.9867, 0.998], ["Si", 0.5126, 0.72, 0.0026], ["Si", 0.7272, 0.5205, 0.9959], ["Zn", 0.3512, 0.5829, 0.5445], ["O", 0.9789, 0.5401, 0.7776], ["O", 0.2744, 0.8213, 0.6607], ["O", 0.1733, 0.6722, 0.9018], ["Si", 0.6155, 0.0886, 0.9285], ["N", 0.1193, 0.1554, 0.4236], ["O", 0.137, 0.2547, 0.6689], ["O", 0.7132, 0.062, 0.5342], ["Si", 0.1162, 0.1037, 0.4717], ["Zn", 0.9153, 0.8491, 0.6386], ["O", 0.7224, 0.8026, 0.507], ["O", 0.427, 0.6531, 0.69], ["Zn", 0.7496, 0.5828, 0.7981], ["Si", 0.6438, 0.0622, 0.8317], ["Zn", 0.8943, 0.8485, 0.4796], ["Zn", 0.6644, 0.239, 0.5121], ["Zn", 0.4751, 0.2564, 0.6894], ["O", 0.8162, 0.7301, 0.6967], ["N", 0.0364, 0.7506, 0.7295], ["Zn", 0.1416, 0.7374, 0.5033], ["O", 0.9829, 0.5375, 0.9243], ["Si", 0.0089, 0.8913, 0.5624], ["O", 0.4837, 0.2785, 0.5111], ["O", 0.4912, 0.4524, 0.7345], ["N", 0.2767, 0.7965, 0.4707], ["O", 0.3778, 0.3874, 0.8988], ["O", 0.2901, 0.6483, 0.8387], ["O", 0.5354, 0.0661, 0.7973], ["N", 0.3661, 0.3381, 0.9794], ["Si", 0.3726, 0.7153, 0.6489], ["N", 0.5408, 0.2258, 0.946], ["O", 0.2724, 0.1598, 0.5562], ["Zn", 0.094, 0.614, 0.5981], ["Zn", 0.617, 0.3758, 0.9223], ["O", 0.0658, 0.7165, 0.9704], ["N", 0.7226, 0.0861, 0.6183], ["Zn", 0.9186, 0.0825, 0.8362], ["N", 0.1799, 0.8959, 0.8522], ["N", 0.7506, 0.4809, 0.943], ["O", 0.1358, 0.3628, 0.7426], ["O", 0.174, 0.6096, 0.5447], ["O", 0.3149, 0.2883, 0.4489], ["N", 0.4797, 0.9582, 0.4648], ["N", 0.6352, 0.6424, 0.4351], ["Si", 0.6274, 0.3923, 0.7446], ["Si", 0.3441, 0.9293, 0.4887], ["N", 0.0047, 0.4829, 0.4667], ["Zn", 0.6257, 0.0679, 0.7266], ["O", 0.3093, 0.5877, 0.7559], ["O", 0.7095, 0.6597, 0.589], ["Zn", 0.23, 0.496, 0.9021], ["O", 0.9157, 0.9049, 0.8344], ["O", 0.7607, 0.1439, 0.8183], ["Si", 0.3852, 0.2759, 0.9313], ["O", 0.6208, 0.8839, 0.5777], ["Si", 0.3664, 0.6552, 0.796], ["Zn", 0.8307, 0.3518, 0.689], ["Si", 0.0334, 0.9172, 0.72], ["N", 0.7587, 0.0524, 0.9472], ["O", 0.0475, 0.725, 0.8177], ["Zn", 0.7906, 0.3266, 0.829], ["Si", 0.5051, 0.8371, 0.9227], ["Si", 0.3817, 0.5345, 0.7157], ["O", 0.0029, 0.0048, 0.4604], ["O", 0.7145, 0.4529, 0.7119], ["O", 0.59, 0.2732, 0.6457], ["N", 0.8852, 0.3546, 0.8789], ["Zn", 0.8859, 0.1013, 0.645], ["O", 0.6237, 0.6254, 0.9886], ["O", 0.443, 0.3435, 0.8193], ["Si", 0.7305, 0.9892, 0.5772], ["O", 0.086, 0.2073, 0.5072], ["Zn", 0.1388, 0.4772, 0.5016], ["O", 0.2695, 0.1478, 0.8048], ["N", 0.4384, 0.7514, 0.9589], ["O", 0.3283, 0.2298, 0.7223], ["Zn", 0.5954, 0.6834, 0.4898], ["Si", 0.1249, 0.1553, 0.552], ["O", 0.764, 0.683, 0.8482], ["Si", 0.3101, 0.7994, 0.8499], ["O", 0.9425, 0.3202, 0.9602], ["N", 0.9605, 0.7844, 0.8978], ["Zn", 0.6189, 0.5101, 0.5598], ["O", 0.5321, 0.0673, 0.6776], ["N", 0.4772, 0.1139, 0.5941], ["O", 0.4979, 0.5887, 0.8074], ["O", 0.1456, 0.3508, 0.8721], ["O", 0.6188, 0.1163, 0.4253], ["N", 0.8775, 0.8747, 0.9835], ["N", 0.0855, 0.123, 0.9771], ["O", 0.6806, 0.9112, 0.8273], ["O", 0.0762, 0.0155, 0.5487], ["Zn", 0.5209, 0.8858, 0.7836], ["N", 0.5152, 0.65, 0.5438], ["Zn", 0.7519, 0.2878, 0.6083], ["Si", 0.2235, 0.3186, 0.7031], ["Si", 0.2732, 0.4656, 0.6296], ["O", 0.3774, 0.4139, 0.5997], ["O", 0.2437, 0.0395, 0.4828], ["Si", 0.0177, 0.2769, 0.8666], ["N", 0.7627, 0.2646, 0.4653], ["O", 0.2589, 0.0055, 0.6136], ["O", 0.6478, 0.7868, 0.9131], ["O", 0.3066, 0.4397, 0.51], ["N", 0.8696, 0.913, 0.5861], ["N", 0.0533, 0.9466, 0.6688], ["Si", 0.1745, 0.9068, 0.6367], ["Zn", 0.9444, 0.089, 0.94], ["O", 0.8217, 0.841, 0.4303], ["O", 0.2867, 0.6177, 0.6245], ["O", 0.601, 0.4733, 0.8715], ["N", 0.4081, 0.8566, 0.8831], ["Si", 0.0396, 0.675, 0.9235], ["O", 0.1043, 0.8337, 0.5982], ["Zn", 0.2322, 0.9668, 0.7977], ["N", 0.9012, 0.2849, 0.6423], ["O", 0.9046, 0.321, 0.744], ["Si", 0.9855, 0.6919, 0.7756], ["O", 0.5908, 0.2444, 0.7404], ["O", 0.5236, 0.9787, 0.9406], ["Zn", 0.6262, 0.9506, 0.4972], ["O", 0.6709, 0.3508, 0.5624], ["O", 0.4875, 0.7507, 0.6211], ["Zn", 0.4535, 0.281, 0.5709], ["O", 0.1084, 0.9989, 0.7535], ["O", 0.2376, 0.539, 0.9599], ["Zn", 0.2644, 0.7329, 0.955], ["Si", 0.3521, 0.0441, 0.576], ["Si", 0.5752, 0.1245, 0.6334], ["N", 0.1224, 0.4442, 0.6187], ["Si", 0.8902, 0.4202, 0.9264], ["Si", 0.7867, 0.8287, 0.7339], ["Si", 0.9578, 0.664, 0.6917], ["N", 0.6711, 0.4249, 0.7951], ["N", 0.985, 0.787, 0.5256], ["Zn", 0.2993, 0.2644, 0.854], ["N", 0.8267, 0.7468, 0.778], ["O", 0.6123, 0.1001, 0.8779], ["N", 0.3682, 0.8154, 0.7967], ["O", 0.4852, 0.4619, 0.4575], ["Zn", 0.6895, 0.6166, 0.9019], ["O", 0.0057, 0.135, 0.8856], ["N", 0.2983, 0.4429, 0.6828], ["Si", 0.3999, 0.3621, 0.481], ["O", 0.8824, 0.9442, 0.7278], ["O", 0.0599, 0.2171, 0.5904], ["O", 0.3206, 0.1631, 0.9066], ["Si", 0.5811, 0.7402, 0.5822], ["O", 0.0005, 0.2381, 0.8173], ["Si", 0.0534, 0.3109, 0.6298], ["Si", 0.9973, 0.4318, 0.7431], ["Si", 0.0401, 0.8249, 0.856], ["Zn", 0.1178, 0.1897, 0.7767], ["Zn", 0.8234, 0.7377, 0.5511], ["Zn", 0.4225, 0.2098, 0.7786], ["Zn", 0.8869, 0.3692, 0.4687], ["Si", 0.7939, 0.8126, 0.8266], ["O", 0.3639, 0.937, 0.5401], ["Zn", 0.2859, 0.9875, 0.9037], ["O", 0.1343, 0.6448, 0.4307], ["O", 0.6518, 0.89, 0.74], ["O", 0.9844, 0.682, 0.6443], ["O", 0.9783, 0.5183, 0.702], ["Si", 0.5411, 0.4534, 0.8266], ["O", 0.2271, 0.9276, 0.9552], ["Zn", 0.815, 0.8532, 0.9283]]}, "definitions": "The barrier for holes is the channel's valence edge less the insulator's, and that for electrons is the insulator's conduction edge less the channel's. By our own rule, the glass's valence edge passes over one filled level for every 20 anions, which in oxides usually puts it 0.2 to 0.7 eV under the highest, and with nitrogen can put it further. Its conduction edge passes over up to as many empty levels that are spread over fewer than ten atoms.", "notes_on_the_results": {"why_null": "Most of this design's stacks have no gap, so charge can cross their interfaces and pin the line-up. The mean barriers are left null, as are those of each stack with no gap."}, "run_times": ["r²SCAN and HSE06 on the channel's crystal in our DFT code (8 atoms): 26 s on 16 vCPUs (Intel Xeon).", "melt, quench and vibrations of the glass with PET-MAD, 6 runs (129 atoms): 1,399 to 3,951 s each on 4 vCPUs (AMD EPYC, Intel Xeon).", "r²SCAN relaxation of the glass in our DFT code, 6 runs (129 atoms): 136 to 1,018 s each on 16 vCPUs (Intel Xeon).", "levels of the glass in our DFT code, once with HSE06 and twice with dielectric-dependent PBE0, 6 runs (129 atoms): 317 to 816 s each on 16 vCPUs (AMD EPYC, Intel Xeon).", "melt and quench of the insulator on the channel with PET-MAD, 10 runs (254 atoms): 746 to 2,133 s each on 16 vCPUs (AMD EPYC, Intel Xeon).", "r²SCAN relaxation of the stack in our DFT code, 10 runs (254 atoms): 187 to 436 s each on 16 vCPUs (AMD EPYC, Intel Xeon)."]}